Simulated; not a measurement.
{"title": "A matched pair for the selective deposition of Mo: Mo(CO)₆, with OctSH as the inhibitor, on TiN(100) and on SiO₂", "precursor": "Mo(CO)₆ [hexacarbonylmolybdenum]", "inhibitor": "OctSH [1-octanethiol]", "co-reactant": "H₂ [hydrogen]", "series": ["Selective deposition: each precursor, after OctSH [1-octanethiol], on two surfaces. The first is bare TiN(100), and the second is amorphous SiO₂ with 4.1 OH per nm²", "Selective deposition: Mo(CO)₆ [hexacarbonylmolybdenum], after each inhibitor, on two surfaces. The first is bare TiN(100), and the second is amorphous SiO₂ with 4.1 OH per nm²"], "method": "Plane-wave PAW DFT, on periodic slabs. Learned potentials quenched any glass and proposed the poses and paths, and r²SCAN+rVV10 refined the lowest, so it gives the structures, bond lengths and charges. The other functionals' energies are single points on those structures, with hybrids only where the slab has a gap. A lower pose or path may exist, and only a few sorts of first reaction were searched. On a layer those were up to three sorts at what is left of the surface, and one attack on the inhibitor.", "known_errors": "Such calculations failed our test of whether they predict a measured selectivity. A kinetic rule, which we fixed beforehand, turned their energies into a call of growth on one surface, on the other, or with no selectivity. It was right for 22 of 50 published cases (44%), where always saying “no selectivity” is right for 25. Of the 25 selective cases it got 6 and had 3 backwards, and it called 9 of the other 25 selective. Where all the functionals agreed it was right for 19 of 38. On 24 further cases it got 11, as does that same guess. This tests the slabs, the energies and that rule together, and says nothing of any one energy's accuracy. The simpler comparisons of rates that are given here weren't tested themselves, and neither they nor the methods' agreement should be read as a forecast of whether or where a film grows. Each surface is one small, ideal patch, which is taken to stay as it is. A rate is that of the most reactive site that was found, however scarce, so a face with few such sites can seem as reactive as one with many. Steps, grain boundaries, dirt, later reactions, the precursor's decomposition in the gas and the growth of nuclei are left out, so a ratio of first steps' rates isn't a film's selectivity. This method's transition states missed our check against measurements: r²SCAN+rVV10 put 18 of 19, mostly of small molecules on silicon and metals, lower against the gas than experiments do, and was off by 0.38 eV on average (76% of their mean size, or 3.7 decades in a rate at 250 °C), and rev-vdW-DF2 by 0.30 eV (59%). A second check judged r²SCAN+rVV10's mean errors by pass marks that we fixed beforehand. Its measurements are mostly of small molecules, and its desorptions mostly of weakly bound ones, near 200 K. The 55 free-energy barriers to desorption from metals were 22% off, mostly too high, which passes, but is no better than guessing one value for all (rev-vdW-DF2 was 30% off, mostly too low, and misses). Without Au and Ag r²SCAN+rVV10's error is 32%, which would miss. The 31 on bare oxides and graphite were 18% off, which passes (rev-vdW-DF2 was 29% off, and misses). The 20 prefactors of desorption were 1.5 decades off, mostly too high, which only just passes, but is no better than guessing one value for all. The 16 free-energy barriers to a first reaction on metals were 26% off, mostly too low, which misses (rev-vdW-DF2 was 26% off, mostly too low, and misses). The 14 free-energy barriers to a layer's decomposition on metals were 51% off, mostly too high, which misses, and is no better than guessing one value for all (rev-vdW-DF2 was 50% off, and misses). The worst was four times too high, in a perfect layer that left its fragments no free site, and 3 more layers gave no value. The 10 chances that a precursor reacts at a collision were 4.2 decades off, too high in 8, which misses, and is no better than guessing one value for all (rev-vdW-DF2 was 4.0 decades off, too high in 8, and misses). About half of those references are our estimates from the dose that saturates a face, whereas the calculation is for its best site. The 12 chances that H₂ or CH₄ reacts at a collision with a metal were 1.6 decades off, too high in 12, which passes (rev-vdW-DF2 was 1.0 decades off, too high in 10, and passes). The 43 full layers' densities were 27% off, which misses. On metals the outcome was right for 42 of 43 molecules that react on heating, and 18 of 27 that leave whole, which misses. Another 5 of its slowest cases hadn't ended. No rate was checked for a precursor of Mo, Ru or Hf, on a native oxide, or for any precursor on a layer. The SiO₂ slab isn't in its lowest form. The values here count from the slab as it was prepared, unless they say otherwise.", "definitions": "Energies are electronic ones, in eV, with no zero-point term. A binding energy, a top and a reaction energy count from the surface and the molecule apart, and are negative where they lie lower. A reaction's top is its highest saddle, or what stands in for one, and its products may lie higher still. Its barrier is that top above the whole molecule's bound state, as it's given. No barrier was searched between that state and the gas or a path's start, so the desorption barrier is taken as the binding's size. A reaction's values are those of the site where its path was followed, and its product may lie lower at another. A table of the fastest reaction's rates takes each method's own fastest at each temperature. But on a layer each reaction's way in from the gas was followed too, and gives the top where it's the harder step. A layer's loss counts from the intact layer, with any co-reactant apart. It's that of one of the better-held molecules, so a weaker one may go sooner, and the last ones later. A method that has no value for it is given r²SCAN+rVV10's in the fates. Those and the uptakes are a freshly dosed layer's, before any co-reactant. A star marks what is bound to the surface, and ·H a molecule or ligand that has taken up a hydrogen.", "rates": {"about": "Rates are by transition-state theory, from each named method's energies on r²SCAN+rVV10's structures, with a value for each temperature. The spread is the range of the methods' logarithms. rev-vdW-DF2 and optB88-vdW are close kin, so their agreement shows little. Gases are ideal, with their translation, rigid rotation, symmetry number and spin. Calculated vibrations are r²SCAN+rVV10's harmonic ones, of the whole molecule and of the surface's light atoms that it engages. A small imaginary one counts as real, and any under 50 cm⁻¹ is raised to that. Estimated vibrations come from a rule of ours, which turns a gas's rigid motions into soft vibrations and is fitted to calculated ones, so their prefactors are only typical ones. On 919 calculated states, most of them outside that fit, it misses the free energy's thermal part by 12% on average (about 13-fold in a rate at 280 °C), and by far more with bulky ligands, so it's shifted to match a like calculated state where there is one. For a bulky precursor that is bonded or reacting on an insulator's layer, that shift instead comes from fits of ours to how tightly its structure is held, made on about 4,000 calculated states. With each face left out in turn, they miss those states' thermal part by 5% on average (about threefold in a rate at 250 °C). They're less sure in the most crowded states, and at a top that is no saddle. On a conductor's layer the same fits are used, and are less sure, since they were made on insulators. They're corrected there by half of their mean miss on the clean face, for that precursor or else for others. Every site is taken to cover 0.2 nm², to match the calculated one, to ignore its neighbours and to trap each molecule that strikes it while it's empty. Desorption follows from that by detailed balance. “At once” marks a constant over kT/h, about 10¹³ s⁻¹, where this theory fails and no spread is given. A reaction's rate is how fast an unreacted site is converted for good, if that were its only reaction. A product can fall back until its by-product leaves, or until a further step uses it up, which is assumed to take a second. Only the time that a site spends unreacted is counted, so a rate can exceed that step's. A layer's group that leaves as a molecule counts as lost only once it's in the gas. An H atom that splits off an arriving molecule on a metal is assumed not to return. The rate includes the wait for a molecule, so it can't exceed the collisions, and methods that all reach that limit may still differ on the barrier. Tunnelling, other conformers and a weakly bound molecule's free gliding are left out, so the spread isn't the whole error. These are single steps on an ideal face, and not rates of growth.", "celsius": [150, 250, 350], "pressures_Pa": {"precursor": 10, "inhibitor": 100, "co-reactant": 100}}, "surfaces": {"TiN(100)": {"is": "bare TiN(100)", "work_function_eV": {"r²SCAN+rVV10": 2.79}}, "SiO₂": {"is": "amorphous SiO₂ with 4.1 OH per nm²", "note": "This is one patch of 1.5 nm² of one glass, whose sites differ from each other and from other patches'. It has strained small rings, and hollows about 5 Å deep.", "slab's_band_edges_from_the_vacuum_eV": {"r²SCAN+rVV10": {"highest_filled": -8.15, "lowest_empty": -1.93}, "HSE06-D3(BJ)": {"highest_filled": -9.09, "lowest_empty": -1.75}}}}, "precursor_on_the_clean_surfaces": {"TiN(100)": {"whole_molecule": {"held_by": "2 bonds between its C and the face's Ti and 4 bonds between its O and the face's Ti", "shortest_distances_Å": {"its C to the face's Ti": 2.12, "its O to the face's Ti": 2.11}, "its_most_stretched_bond": "Mo–C, by 9%", "bader_charge_of_the_bound_molecule_e": -1.31, "binding_energy_eV": {"r²SCAN+rVV10": -1.66, "rev-vdW-DF2": -1.1, "optB88-vdW": -1.33, "spread": "0.56 eV (34%)"}, "vibrations": "calculated", "desorption": {"log10_prefactor_per_second_at_250_C": 19.5, "log10_rate_constant_per_second": {"r²SCAN+rVV10": [0.3, 4.0, 6.5], "rev-vdW-DF2": [7.0, 9.4, 11.0], "optB88-vdW": [4.2, 7.2, 9.1], "spread": [6.7, 5.4, 4.5]}}}, "fastest_reaction_by_r²SCAN+rVV10_at_250_C": {"equation": "Mo(CO)₆ → Mo(CO)₅* + CO* (one of its paths)", "doubts": ["Some of these results are doubtful; see the notes after them."], "sort": "scission of its Mo–CO bond", "lengths_at_its_top_Å": {"Mo–C, parting": 2.5}, "bader_charge_of_the_gas's_atoms_at_its_end_e": -1.59, "reaction_energy_eV": {"r²SCAN+rVV10": -2.49, "rev-vdW-DF2": -1.81, "optB88-vdW": -2.11, "spread": "0.68 eV (27%)"}, "vibrations": "calculated", "log10_prefactor_per_second_at_250_C": 13.7, "notes_on_the_results": {"doubts": ["Its saddle is DFT's version of a proposed path's top, and wasn't joined to the reactants and the product, so a higher one may lie on the way.", "Its reaction energy is that of a lower form of the product, to which no way was calculated."]}}, "other_reactions": [{"equation": "Mo(CO)₆ → MoC₆O₆*, with new covalent bonds", "no_result": "DFT followed it, but its top, its product or its rate was unsound, so its values are left out. As calculated it wasn't clearly faster than those that are given, though it might be."}, {"equation": "Mo(CO)₆ → Mo(CO)₅* + CO* (one of its paths)", "doubts": ["Some of these results are doubtful; see the notes after them."], "r²SCAN+rVV10": {"reaction_energy_eV": -2.49}, "notes_on_the_results": {"doubts": ["Its saddle is very loose, or another motion's.", "Its reaction energy is that of a lower form of the product, to which no way was calculated."]}}]}, "SiO₂": {"cell": "1.45 nm², 101 atoms before the gas, 1×1 k-points and 540 eV", "whole_molecule": {"held_by": "2 hydrogen bonds between its O and the face's H", "shortest_distances_Å": {"its O to the face's H": 1.9}, "bader_charge_of_the_bound_molecule_e": 0.0, "binding_energy_eV": {"r²SCAN+rVV10": -0.76, "rev-vdW-DF2": -0.64, "optB88-vdW": -0.95, "HSE06-D3(BJ)": -0.89, "ωB97M-V": -0.78, "spread": "0.31 eV (41%)"}, "vibrations": "calculated", "desorption": {"log10_prefactor_per_second_at_250_C": 17.6, "log10_rate_constant_per_second": {"r²SCAN+rVV10": [9.9, 11.4, 12.3], "rev-vdW-DF2": [11.3, 12.5, "at once"], "optB88-vdW": [7.5, 9.5, 10.8], "HSE06-D3(BJ)": [8.3, 10.1, 11.3], "ωB97M-V": [9.6, 11.1, 12.2], "spread": [3.8, 3.0, null]}}}, "fastest_reaction_by_r²SCAN+rVV10_at_250_C": {"equation": "Mo(CO)₆ → Mo(CO)₅* + CO", "sort": "loss of its CO to the gas", "lengths_at_its_top_Å": {"Mo–C, parting": 3.02, "Mo–O, forming": 2.88}, "reaction_energy_with_the_by_product_in_the_gas_eV": {"r²SCAN+rVV10": 0.25, "rev-vdW-DF2": 0.41, "optB88-vdW": 0.06, "HSE06-D3(BJ)": 0.16, "ωB97M-V": 0.05, "spread": "0.36 eV (144%)"}, "desorption_barrier_of_the_by_product_eV": {"r²SCAN+rVV10": 0.11, "rev-vdW-DF2": 0.09, "optB88-vdW": 0.14, "HSE06-D3(BJ)": 0.12, "ωB97M-V": 0.11, "spread": "0.05 eV (45%)"}, "vibrations": "calculated", "log10_prefactor_per_second_at_250_C": 13.3}}}, "inhibitor_on_the_clean_surfaces": {"TiN(100)": {"cell": "1.78 nm², 160 atoms before the gas, 3×3 k-points and 510 eV", "whole_molecule": {"held_by": "1 bond between its S and the face's Ti", "shortest_distances_Å": {"its S to the face's Ti": 2.69}, "bader_charge_of_the_bound_molecule_e": -0.07, "binding_energy_eV": {"r²SCAN+rVV10": -1.51, "rev-vdW-DF2": -1.31, "optB88-vdW": -1.56, "spread": "0.25 eV (17%)"}, "vibrations": "calculated", "desorption": {"log10_prefactor_per_second_at_250_C": 19.5, "log10_rate_constant_per_second": {"r²SCAN+rVV10": [2.2, 5.5, 7.8], "rev-vdW-DF2": [4.6, 7.5, 9.4], "optB88-vdW": [1.6, 5.1, 7.4], "spread": [3.0, 2.4, 2.0]}}}, "fastest_reaction_by_r²SCAN+rVV10_at_250_C": {"equation": "OctSH → C₈H₁₇S* + H*, by S–H scission, with the H going to the face's N", "doubts": ["Some of these results are doubtful; see the notes after them."], "sort": "scission of its S–H bond at the face's N", "lengths_at_its_top_Å": {"S–H, parting": 1.57, "H–N, forming": 1.45}, "bader_charge_of_the_gas's_atoms_at_its_end_e": -0.32, "vibrations": "calculated", "log10_prefactor_per_second_at_250_C": 12.7, "notes_on_the_results": {"doubts": ["By r²SCAN+rVV10 at 250 °C its H could return within a second, so its rate holds only if that H is carried off."]}}, "other_reactions": [{"equation": "OctSH → C₈H₁₇S* + H*, by S–H scission, on the face's metal atoms", "doubts": ["Some of these results are doubtful; see the notes after them."], "notes_on_the_results": {"doubts": ["On its path the molecule comes near its periodic image, so the values include that contact.", "Its reaction energy is that of a lower form of the product, to which no way was calculated."]}}]}, "SiO₂": {"cell": "2.90 nm², 202 atoms before the gas, 1×1 k-points and 540 eV", "whole_molecule": {"held_by": "2 hydrogen bonds between its S and the face's H", "shortest_distances_Å": {"its S to the face's H": 2.22}, "bader_charge_of_the_bound_molecule_e": 0.09, "binding_energy_eV": {"r²SCAN+rVV10": -1.04, "rev-vdW-DF2": -1.0, "optB88-vdW": -1.32, "HSE06-D3(BJ)": -1.18, "ωB97M-V": -1.04, "spread": "0.32 eV (31%)"}, "vibrations": "calculated", "desorption": {"log10_prefactor_per_second_at_250_C": 18.4, "log10_rate_constant_per_second": {"r²SCAN+rVV10": [7.4, 9.5, 10.9], "rev-vdW-DF2": [7.9, 9.9, 11.3], "optB88-vdW": [4.0, 6.8, 8.6], "HSE06-D3(BJ)": [5.6, 8.1, 9.7], "ωB97M-V": [7.3, 9.4, 10.9], "spread": [3.9, 3.1, 2.7]}}}, "fastest_reaction_by_r²SCAN+rVV10_at_250_C": {"equation": "OH* + OctSH → C₈H₁₇S* + H₂O", "sort": "condensation of its S–H with the face's O–H group", "lengths_at_its_top_Å": {"S–H, parting": 1.53, "Si–O, parting": 1.91, "H–O, forming": 1.39, "Si–S, forming": 2.27}, "reaction_energy_with_the_by_product_in_the_gas_eV": {"r²SCAN+rVV10": -0.05, "rev-vdW-DF2": -0.09, "optB88-vdW": -0.36, "HSE06-D3(BJ)": -0.28, "ωB97M-V": -0.13, "spread": "0.31 eV"}, "desorption_barrier_of_the_by_product_eV": {"r²SCAN+rVV10": 0.56, "rev-vdW-DF2": 0.54, "optB88-vdW": 0.57, "HSE06-D3(BJ)": 0.55, "ωB97M-V": 0.5, "spread": "0.07 eV (12%)"}, "vibrations": "calculated", "log10_prefactor_per_second_at_250_C": 11.1}, "other_reactions": [{"equation": "OctSH → C₈H₁₇S* + H*, by S–H scission, opening one of the face's Si–O bonds", "doubts": ["Some of these results are doubtful; see the notes after them."], "notes_on_the_results": {"doubts": ["At 250 °C its product mostly falls back.", "A path with a saddle 0.32 eV lower was passed over, for its poorer product or its other stages.", "Its reaction energy is that of a lower form of the product, to which no way was calculated."]}}]}}, "inhibitor_layers": {"TiN(100)": {"form": "a layer of C₈H₁₇S from OctSH, held by S–Ti bonds (OctSH → C₈H₁₇S* + ½ H₂)", "doubts": ["Some of these results are doubtful; see the notes after them."], "molecules_in_the_cell": 10, "molecules_per_nm2": 5.6, "height_Å": 12.3, "bonds_to_the_face": {"S–Ti": {"for_each_molecule": 2.0, "mean_Å": 2.61}}, "share_of_the_face_hidden_from_above": 1.0, "widest_opening_from_above_Å": 0.0, "widest_opening_with_one_missing_Å": 0.5, "energy_of_adding_the_first_eV": {"r²SCAN+rVV10": -1.99, "rev-vdW-DF2": -1.69, "optB88-vdW": -1.97, "spread": "0.30 eV (15%)"}, "loss_by_heat": {"equation": "2 C₈H₁₇S* → C₁₆H₃₄S* + S*", "doubts": ["Some of these results are doubtful; see the notes after them."], "reaction_energy_eV": {"r²SCAN+rVV10": 0.89, "rev-vdW-DF2": 0.84, "optB88-vdW": 0.77, "spread": "0.12 eV (13%)"}, "vibrations": "calculated and estimated", "log10_rate_of_crossing_its_top_per_molecule_per_second": {"r²SCAN+rVV10": [-9.8, -5.4, -2.3], "rev-vdW-DF2": [-8.1, -4.0, -1.2], "optB88-vdW": [-7.1, -3.2, -0.5], "spread": [2.7, 2.2, 1.8]}, "notes_on_the_results": {"doubts": ["By r²SCAN+rVV10 at 250 °C its product mostly falls back, so its rate of crossing is an upper limit on its decomposing by this path.", "A stretch of its way has no located saddle, and a higher one may lie there.", "Bonds other than its own changed too, and the energies include that.", "In 2 C₈H₁₇S* → C₁₆H₃₄S* + S* nothing was followed to the gas. Its products lie where the path ended, which may be far above their lowest places. So the molecule may decompose nearly as fast as it crosses that top."]}}, "loss_by_H₂": {"equation": "C₈H₁₇S* + H₂ → OctSH + H*", "doubts": ["Some of these results are doubtful; see the notes after them."], "note": "In r²SCAN+rVV10 its top is crossed far faster than this, and the rate is set by the escape of what leaves.", "reaction_energy_with_the_by_product_adsorbed_eV": {"r²SCAN+rVV10": 0.95, "rev-vdW-DF2": 1.01, "optB88-vdW": 0.99, "spread": "0.06 eV (6%)"}, "reaction_energy_with_the_by_product_in_the_gas_eV": {"r²SCAN+rVV10": 2.53, "rev-vdW-DF2": 2.3, "optB88-vdW": 2.72, "spread": "0.42 eV (17%)"}, "the_same_with_the_product_settled_to_a_lower_form_which_the_rates_do_not_use_eV": {"r²SCAN+rVV10": 2.25, "rev-vdW-DF2": 2.03, "optB88-vdW": 2.44, "spread": "0.41 eV (18%)"}, "vibrations": "calculated", "notes_on_the_results": {"doubts": ["A stretch of its way has no located saddle, and a higher one may lie there.", "This is of H₂'s binding. No bound state of the whole molecule was found."]}}, "notes_on_the_results": {"doubts": ["One more molecule wasn't tried, as the search stops at 20 molecules or 440 atoms, so the layer may not be full."]}}, "SiO₂": {"no_layer": "No layer was built, since by r²SCAN+rVV10 the whole molecule leaves within a second even at 100 °C, and no reaction that was found would leave a lasting product within an hour at 1 kPa and up to 400 °C."}}, "precursor_on_a_full_layer": {"TiN(100)": {"cell": "1.78 nm², with 420 atoms in the slab and its layer, 2×2 k-points and a cutoff of 540 eV", "not_searched": ["The clean face's reaction Mo(CO)₆ → MoC₆O₆*, with new covalent bonds wasn't searched here."], "whole_molecule": {"held_by": "no bond or hydrogen bond, going by distances", "shortest_distances_Å": {"its O to an inhibitor's H": 2.55}, "height_of_its_Mo_above_the_undisturbed_layer's_highest_heavy_atom_Å": 4.0, "bader_charge_of_the_bound_molecule_e": -0.02, "binding_energy_eV": {"r²SCAN+rVV10": -0.31, "rev-vdW-DF2": -0.25, "optB88-vdW": -0.43, "spread": "0.18 eV (58%)"}, "vibrations": "estimated", "desorption": {"log10_rate_constant_per_second": {"r²SCAN+rVV10": ["at once", "at once", "at once"], "rev-vdW-DF2": ["at once", "at once", "at once"], "optB88-vdW": [12.7, "at once", "at once"]}}}}}, "precursor_on_a_layer_with_one_molecule_missing": {"TiN(100)": "Its search failed, or found no lasting reaction though the full layer's did, so no value is given."}, "comparison": {"about": "These are calculated steps on ideal slabs, and no forecast of whether or where a film grows, even where the methods agree. A rule that we built on such steps called 22 of 50 published cases of selective deposition rightly (44%), where always saying “no selectivity” gets 25. What follows comes from the same states as the rates above. The precursor's uptake is how often an empty site gains it for at least a second. Where the bound molecule stays that long, every collision is assumed to count, less any that a calculated saddle before that state turns back. Otherwise it's the collisions times the chance of its likeliest reaction that leaves its central atom there. It has a range where a product can fall back or carry that atom off, or where the whole molecule, if it ignored its neighbours, would fill most sites but leaves within a second, as the further step that uses that state up takes a second or no time. Where r²SCAN+rVV10 has a by-product leave within that second, its calculated exit is the further step, and gives no range. By our own criterion the inhibitor stays where a lone molecule takes the layer's form within 100 s at 100 Pa, and then can't return to the gas within a second. A form that loses an H to a metal, or an acidic one to a bare metallic nitride's N or a metal's adsorbed O (whose hop to the metal is assumed), stays instead unless it's over 0.2 eV uphill in free energy, with that H adsorbed or gone as H₂ at 0.1 Pa, and always where we lack the H's energy. The layer is then taken to be complete, unless heat removes one of its molecules, or takes one over the top of a scission on a metal (other than a β hydrogen's), within a second, which may only thin it, and the precursor then has no rate. Nor has it where a form that wouldn't last crosses such a top, or loses one of two fragments other than H, sooner than it returns to the gas. Otherwise, where no form stays the surface is taken to be clean, though a few molecules may still break there, and where only another form does, whose layer wasn't calculated, the precursor has no rate. A layer is full by our own cut-off on what a further molecule gains, and a missing molecule's site is as it was before the inhibitor came. Further bonds, cross-links and reactions of a molecule's leftover ligands are left out, and only a few sorts of loss were searched. A form that has given off a by-product is assumed not to return, though on a hydroxylated oxide it might, by taking a neighbouring OH's proton.", "the_inhibitor's_fate": {"TiN(100)": {"r²SCAN+rVV10": ["stays", "stays", "stays"], "rev-vdW-DF2": ["stays", "stays", "stays"], "optB88-vdW": ["stays", "stays", "stays"]}, "SiO₂": {"r²SCAN+rVV10": ["reacts too slowly to stay", "reacts too slowly to stay", "reacts too slowly to stay"], "rev-vdW-DF2": ["reacts too slowly to stay", "reacts too slowly to stay", "reacts too slowly to stay"], "optB88-vdW": ["reacts too slowly to stay", "reacts too slowly to stay", "reacts too slowly to stay"], "HSE06-D3(BJ)": ["reacts too slowly to stay", "reacts too slowly to stay", "reacts too slowly to stay"], "ωB97M-V": ["reacts too slowly to stay", "reacts too slowly to stay", "reacts too slowly to stay"]}}, "log10_of_the_precursor's_uptake_on_TiN(100)_over_that_on_SiO₂": {"without the inhibitor": {"r²SCAN+rVV10": [9.9, 8.8, 7.8], "rev-vdW-DF2": [11.5, "7.5 to 9.5", "3.9 to 7.8"], "optB88-vdW": [7.1, 6.4, "3.2 to 6.1"], "spread": [4.4, 3.1, 4.6]}}, "at_250_C": {"the inhibitor": "By r²SCAN+rVV10, on TiN(100) the inhibitor stays, and on SiO₂ it reacts too slowly to stay. On TiN(100) the layer's form lasts only if the H that it loses is carried off.", "without the inhibitor": "By r²SCAN+rVV10, on TiN(100) the precursor is taken up by reacting (Mo(CO)₆ → Mo(CO)₅* + CO* (one of its paths)), at about 10^4 s⁻¹. On TiN(100) part of that reaction's way has no calculated top, so the rate may be too high. On SiO₂ the precursor is taken up by reacting (Mo(CO)₆ → Mo(CO)₅* + CO), at about 10^-5 s⁻¹. Its calculated uptake is at least tenfold faster on TiN(100) by all 3 methods."}}, "run_times": {"about": "Measured hours of all the calculations that this pair draws on, most of which other records share. A card is a GPU.", "programs": ["dft", "dft", "PET-MAD-S 1.6.0", "dft-python", "simple-dftd3 1.7"], "r²SCAN+rVV10": {"core_hours": 4345.9}, "rev-vdW-DF2": {"core_hours": 316.13}, "optB88-vdW": {"core_hours": 326.59}, "HSE06-D3(BJ)": {"core_hours": 0.05, "card_hours": 0.09}, "ωB97M-V": {"core_hours": 0.13, "card_hours": 0.26}, "searches, and other runs": {"core_hours": 1331.46, "card_hours": 0.23}}}